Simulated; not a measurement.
{"formula": "NaLi2GaSb2", "space_group": "Pmc2_1", "property": "spin–orbit splittings at the band edges", "method": {"name": "r²SCAN with spin–orbit coupling", "program": "dft", "known_error": "In our tests on 11 semiconductors with no atom heavier than tellurium, r²SCAN's split-off energies were typically 5% under the measured ones (in Carrier and Wei, arXiv:cond-mat/0403409), while its gaps are usually too narrow, and its spin splittings have had only one test against measurement (Sakano et al., arXiv:1205.3005)."}, "notes": ["The bands, and so the gap, were made self-consistent with spin–orbit coupling, with no atom moved.", "The remaining notes are on the crystal's structure and ground state.", "With spin–orbit coupling a gap in r²SCAN is usually too narrow, so it needn't be nearer the real one than the gap without."], "caution": "The crystal's structure or ground state is in some doubt; see the notes after the results.", "values": {"r²SCAN_gap_without_the_coupling_eV": 0.19, "r²SCAN_gap_with_the_coupling_eV": 0.0}, "structure": {"cell": {"a": 4.417, "b": 8.173, "c": 7.579}, "sites": [["Na", "2a", 0, 0.0707, 0], ["Li", "2a", 0, 0.3164, 0.369], ["Li", "2b", 0.5, 0.4169, 0.0508], ["Ga", "2b", 0.5, 0.1767, 0.6507], ["Sb", "2a", 0, 0.3595, 0.741], ["Sb", "2b", 0.5, 0.1344, 0.2877]], "relaxed_in": "r²SCAN", "starting_structure": "a calculated one from the Alexandria database"}, "ground_state": {"method": "r²SCAN", "program": "dft", "energy_above_hull_meV_per_atom": 52, "magnetic_order": "none"}, "notes_on_the_results": {"notes": ["With the coupling any gap is under 0.05 eV in this functional, so there are no band edges to tell of.", "HSE06 with the coupling keeps a gap, of 0.18 eV.", "The remaining notes are on the crystal's structure and ground state.", "In r²SCAN, a gap as narrow as this crystal's is often half the real one, or less."]}, "run_times": {"this_property": ["r²SCAN+SOC single point with band energies (12 atoms, 54 k-points, with a search for the band edges over many further k-points): 65 s on 16 vCPUs (Intel Xeon)."]}}